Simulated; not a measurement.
{"formula": "Na2LiNp3Se6", "space_group": "C2/m", "property": "Bader charges", "method": {"name": "r²SCAN+rVV10, with Bader's analysis of the density", "program": "our DFT code", "known_error": "In our tests on over 100 crystals, our DFT code's and VASP's mean charges of an element differed by 0.01 e in the median, and by about 0.3 e at most, in perchlorates, where our DFT code's match a calculation with all the electrons."}, "notes": ["A Bader charge is not an oxidation state: in a salt it's usually smaller, and in an alloy it also counts how the atoms share the space.", "Our own script averages the atoms' charges, and gives any maximum of the density on a bond between two like atoms of a non-metal or metalloid to those atoms.", "The values leave out spin–orbit coupling.", "The remaining notes are on the crystal's structure and ground state.", "A partly filled 5f shell has several states in r²SCAN, and a calculation can end in one that is up to 0.1 eV per atom above the lowest, with another gap and another ranking of the magnetic orders.", "The ground state's moments on neptunium are the spins alone, without the orbital moments that spin–orbit coupling brings. The real moments on neptunium, and their order, may be quite different, or they may vanish.", "r²SCAN puts the filled 5f levels of neptunium too high and the empty ones too low, so the real gap may be much wider than r²SCAN's.", "The ground state's two gaps alone don't show whether spin–orbit coupling has inverted the bands.", "With spin–orbit coupling a gap in r²SCAN+rVV10 is usually too narrow, unless the bands are inverted, so it needn't be nearer the real one than the gap without.", "r²SCAN+rVV10 can choose the wrong magnetic order, or give one to a crystal that really has none."], "caution": "The crystal's structure or ground state is in some doubt; see the notes after the results.", "values": {"mean_charges_e": {"Na": 0.86, "Li": 0.92, "Np": 1.78, "Se": -1.33}, "mean_basin_volumes_Å3": {"Na": 9.3, "Li": 4.4, "Np": 21.9, "Se": 36.9}}, "structure": {"cell": {"a": 7.301, "b": 12.642, "c": 7.153, "beta": 109.9}, "sites": [["Na", "4g", 0, 0.3339, 0], ["Li", "2a", 0, 0, 0], ["Np", "2d", 0, 0.5, 0.5], ["Np", "4h", 0, 0.168, 0.5], ["Se", "4i", 0.2438, 0, 0.7442], ["Se", "8j", 0.2509, 0.3355, 0.7459]], "relaxed_in": "r²SCAN+rVV10", "starting_structure": "a calculated one from the Alexandria database"}, "ground_state": {"method": "r²SCAN+rVV10", "program": "our DFT code", "energy_above_hull_meV_per_atom": 7, "magnetic_order": "ferromagnetic", "kind_of_order_is_decided_in_this_method": false}, "notes_on_the_results": {"notes": ["The remaining notes are on the crystal's structure and ground state.", "The magnetic order is undecided, since an order that lay near or below parallel spins in rougher runs has no final run on this structure.", "The gap depends on the magnetic order: on the k-points of the final runs in r²SCAN+rVV10, an order with opposed spins at +10.3 meV per Np has a gap about 0.4 eV wider than the given order's."]}, "run_times": {"this_property": ["Our DFT code, r²SCAN+rVV10 single point with Bader charges, with its SCF unconverged (24 atoms, 60 k-points, spin-polarised): 11 min on 16 vCPUs (Intel Xeon).", "Our DFT code, r²SCAN+rVV10 single point with Bader charges (24 atoms, 60 k-points, spin-polarised): 13 min on 32 vCPUs (Intel Xeon).", "Together these used 9.9 vCPU-hours."]}}